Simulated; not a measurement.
{"formula": "HfAg", "space_group": "P4/nmm", "property": "relaxed structure and ground state", "method": {"name": "r²SCAN", "program": "ABINIT 10.8.3", "in_general": "The crystal is relaxed with density functional theory in ABINIT, a plane-wave PAW code, using r²SCAN, a meta-GGA functional, with spin. DFT starts from a learned potential's guess (PET-MAD or PET-OMat) where that lies near the starting structure, and from the starting structure too where the guess goes far. A few collinear magnetic orders are tried wherever a moment survives, and the relaxation keeps the starting symmetry unless such an order lowers it. All this is at 0 K, for perfectly ordered crystals, without zero-point energy, spin–orbit coupling, a Hubbard U or long-range dispersion forces. ABINIT's PAW files are the JTH set, which was made with PBE."}, "structure": {"origin_choice": 2, "cell": {"a": 3.422, "c": 6.587}, "sites": [["Hf", "2c", 0.25, 0.25, 0.1417], ["Ag", "2c", 0.25, 0.25, 0.6152]], "relaxed_in": "r²SCAN", "starting_structure": "a calculated one from the Materials Project", "before_relaxation": {"space_group": "P4/nmm", "origin_choice": 2, "cell": {"a": 3.422, "c": 6.572}, "sites": [["Hf", "2c", 0.25, 0.25, 0.1415], ["Ag", "2c", 0.25, 0.25, 0.6159]]}}, "values": {"volume_Å3_per_atom": 19.28, "density_g_per_cm3": 12.33, "formation_energy_eV_per_atom": -0.12, "band_gap_eV": 0.0, "magnetic_order": "none"}, "notes_on_the_results": {"notes": ["Relaxed HfAg: space group P4/nmm, 4 atoms in the primitive cell, 19.28 Å³ per atom, 12.33 g/cm³", "Neighbours: Hf has 6 Ag (4 at 2.90, 1 at 3.12 and 1 at 3.47 Å) and 8 Hf (4 at 3.06 and 4 at 3.42 Å). Ag has 4 Ag at 2.86 Å and 6 Hf (4 at 2.90, 1 at 3.12 and 1 at 3.47 Å) [4 more Ag at 3.42 Å].", "Formation energy: −0.120 eV per atom, from hcp Hf (space group P6_3/mmc) and fcc Ag (space group Fm-3m).", "Magnetism: no moments. No lower state came from starting with parallel or opposed spins.", "Band gap (r²SCAN): none, so it is a metal. The density of states at the Fermi level, averaged over about 0.1 eV, is 0.53 per eV per atom."]}, "run_times": {"this_calculation": ["ABINIT, r²SCAN single point, 10 runs (light settings): from 42 s (4 atoms, 294 k-points) to 9.1 min (8 atoms, 147 k-points, spin-polarised) on 16 vCPUs, summing to 31 min.", "The learned potential PET-OMat, finite-difference Hessian to precondition DFT's relaxation, 2 runs (4 atoms): 10 to 14 s each on 4 vCPUs (AMD EPYC).", "ABINIT, r²SCAN relaxation, 2 runs (4 atoms, 2 steps): 92 s (294 k-points) and 6.3 min (1,440 k-points) on 16 vCPUs (Intel Xeon).", "ABINIT, r²SCAN single point with band energies (4 atoms, 576 k-points, bands at 158 k-points): 2.5 min on 16 vCPUs (Intel Xeon).", "Together these used 11 vCPU-hours."]}}